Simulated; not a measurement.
{"formula": "PtAuBi6", "space_group": "R-3", "property": "orbital make-up of the electronic states", "method": {"name": "r²SCAN+rVV10, with Löwdin's projections of the states", "program": "our DFT code", "known_error": "In our tests on 61 crystals, our DFT code and VASP agreed within 0.05 eV on a centre and 1 point on a share nine times in ten, but another choice of orbitals often changes a share by 10 to 60% of itself, and typically moves a centre by 0.1 eV, or by 0.3 for an early metal's d and 0.7 for a metal's p."}, "notes": ["Our DFT code projects the states on free atoms' orbitals, made orthogonal by Löwdin's method, and our own script averages over energy, so counts and shares are approximate.", "A shell's centre is the mean energy of the middle 80% of its filled states, over all its element's atoms, and its marks are the means around their 10% and 90% points. Its count includes its share of the bonds, so a formally empty shell has one too.", "Energies are from the Fermi level, and states are counted down to −12 eV, or −17 for Bi 6s and Bi 6p. A shell may have gaps between its marks, so its centre is a mean and needn't be a level. Weight in a distant band can pull a mark far out, and the centre too.", "Densities of states are of both spins, and are converged to about 5%, except beside narrow peaks and in dips. Those at the Fermi level are averaged over about 0.1 eV, so beside a steep edge they take in its tail.", "The rest of the states lies in shells that aren't named, such as most elements' outer s, or in no orbital, as between the atoms. Most metals' empty p shells aren't projected on, so their neighbours' counts and shares take in part of that weight.", "These states are calculated without spin–orbit coupling, which would split Au 5d, Bi 6p and Pt 5d."], "caution": "The crystal's structure or ground state is in some doubt; see the notes after the results.", "structure": {"cell": {"a": 6.956, "c": 16.089}, "sites": [["Pt", "3a", 0, 0, 0], ["Au", "3b", 0, 0, 0.5], ["Bi", "18f", 0.0182, 0.2975, 0.752]], "relaxed_in": "r²SCAN+rVV10", "starting_structure": "a calculated one from the Alexandria database"}, "values": {"filled_shells": {"Pt 5d": {"electrons_per_atom": 9.0, "centre_eV": -3.55, "lower_mark_eV": -4.9, "upper_mark_eV": -1.9}, "Au 5d": {"electrons_per_atom": 9.6, "centre_eV": -4.95, "lower_mark_eV": -5.6, "upper_mark_eV": -3.7}, "Bi 6s": {"electrons_per_atom": 1.9, "centre_eV": -10.91, "lower_mark_eV": -12.6, "upper_mark_eV": -5.7}, "Bi 6p": {"electrons_per_atom": 3.1, "centre_eV": -2.92, "lower_mark_eV": -6.8, "upper_mark_eV": -0.6}}, "states_at_the_fermi_level_per_eV_per_atom": 0.44, "mean_states_per_eV_per_atom_in_ranges_from_the_fermi_level": {"−1.5 to 0 eV": 0.53, "−0.3 to 0 eV": 0.48, "0 to 0.3 eV": 0.42, "0 to 1.5 eV": 0.44}, "shares_at_the_fermi_level_percent": {"Bi 6p": 83, "Bi 6s": 5, "Pt 5d": 4, "Au 5d": 2, "the rest": 6}, "states_at_the_fermi_level_per_eV_per_atom_of_its_element": {"Pt 5d": 0.16, "Au 5d": 0.065, "Bi 6s": 0.029, "Bi 6p": 0.49}}, "ground_state": {"method": "r²SCAN+rVV10", "program": "our DFT code", "energy_above_hull_meV_per_atom": 60, "magnetic_order": "none"}, "notes_on_the_results": {"notes": ["Within 1.5 eV of the Fermi level the density of states, per eV and atom and averaged over about 0.1 eV, is highest (0.63) at −1.45 eV. Within 1.5 eV of the Fermi level it is lowest (0.27) at +1.25 eV.", "The remaining notes are on the crystal's structure and ground state.", "Spin–orbit coupling takes the ground state's density of states at the Fermi level from 0.44 to 0.63 per eV per atom. So large a change may come from a sharp peak, and is then unreliable."]}, "run_times": {"this_property": ["Our DFT code, r²SCAN+rVV10 single point with density of states (8 atoms, 7×7×7 k-mesh, 12×12×12 k-mesh for the density of states): 49 s on 16 vCPUs (Intel Xeon)."]}}